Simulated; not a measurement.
{"formula": "Mg4In3Ga3", "space_group": "I-43d", "property": "electric field gradients and quadrupole couplings", "method": {"name": "r²SCAN", "program": "dft", "known_error": "In our tests on 74 crystals, 83 quadrupole couplings of various elements lay typically 10% from the measured ones, and within 25% four times in five, though small ones can be far off."}, "notes": ["The gradients are for atoms at rest. Vzz is the tensor's principal value of largest size. A coupling is the size of eQVzz/h, for the isotope's tabulated quadrupole moment Q (Stone, IAEA, INDC(NDS)-0833, 2021).", "Spin–orbit coupling is left out, which can move the gradients at and beside In. In our tests it moved some heavy elements' by next to nothing, and Bi's in Bi₂Se₃ by over half."], "caution": "Some of these results are doubtful; see the notes after them.", "values": {"sites": {"Mg": {"Vzz_1e21_V_per_m2": 1.03, "asymmetry": 0.0, "isotope": "25Mg", "quadrupole_coupling_size_MHz": 4.96, "highest_NQR_line_MHz": 1.49}, "In": {"Vzz_1e21_V_per_m2": -5.58, "asymmetry": 0.0, "isotope": "115In", "quadrupole_coupling_size_MHz": 104, "highest_NQR_line_MHz": 17.4}, "Ga": {"Vzz_1e21_V_per_m2": -5.23, "asymmetry": 0.0, "Vzz_axis": "along ⟨100⟩", "isotope": "69Ga", "quadrupole_coupling_size_MHz": 21.6, "highest_NQR_line_MHz": 10.8}}}, "structure": {"cell": {"a": 9.563}, "sites": [["Mg", "16c", 0.1047, 0.1047, 0.1047], ["In", "12a", 0.375, 0, 0.25], ["Ga", "12b", 0.875, 0, 0.25]], "relaxed_in": "r²SCAN", "starting_structure": "a calculated one from the Alexandria database"}, "ground_state": {"method": "r²SCAN", "program": "dft", "energy_above_hull_meV_per_atom": 104, "magnetic_order": "none"}, "notes_on_the_results": {"notes": ["Among the atoms of Ga, Vzz lies along 3 different directions.", "By Löwdin's projections, Ga's p orbital along the axis of Vzz holds 1.08 electrons, and the two across it 0.83 each on average. These counts move charge from anions to cations, so they compare only between sites with like neighbours, and to about 0.03 electron. In our tests such counts followed large changes of a gradient, but not always those of about 10%.", "At Mg and In, a coarser mesh of k-points may change the gradient by up to a quarter, or by 0.04 × 10²¹ V/m² where it is small."]}, "run_times": {"this_property": ["r²SCAN single point with electric field gradients (20 atoms, 8×8×8 k-mesh): 33 s on 16 vCPUs (Intel Xeon).", "r²SCAN single point with electric field gradients (20 atoms, 6×6×6 k-mesh): 47 s on 4 vCPUs (Intel Xeon).", "r²SCAN single point (20 atoms, 6×6×6 k-mesh): 65 s on 4 vCPUs (Intel Xeon).", "Together these used 16 vCPU-minutes."]}}